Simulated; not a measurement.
{"formula": "Ag2PSe3", "space_group": "P2_12_12_1", "property": "point defect", "of": {"defect": "interstitial H"}, "method": {"name": "DD-RSH-CAM supercell at one k-point, with the atoms held where r²SCAN left them after a search in PBEsol, and corrected for its size", "program": "VASP 6.6.1, with our DFT code for the band gap and the permittivities, and pydefect 0.10.1 for the correction"}, "notes": ["Only its likeliest places were calculated, so a lower one may have been missed. Only the nearest neighbours are listed, so longer bonds may be left out.", "The remaining notes are on the crystal's structure and ground state.", "r²SCAN puts Cu's and Ag's filled d levels too high, so such a compound's gap is typically 0.6 to 1.1 eV too narrow, and can close."], "caution": "Some of these results are doubtful; see the notes after them.", "values": {"host_band_gap_eV": 2.17, "stable_charges": null, "transition_levels": [{"charges": "+1/-1", "above_valence_band_eV": null, "below_conduction_band_eV": null}]}, "structure": {"cell": {"a": 6.583, "b": 11.653, "c": 14.475}, "sites": [["Ag", "4a", 0.0325, 0.1966, 0.1094], ["Ag", "4a", 0.081, 0.3834, 0.6256], ["Ag", "4a", 0.0884, 0.6391, 0.6122], ["Ag", "4a", 0.2279, 0.2883, 0.3715], ["P", "4a", 0.07, 0.0049, 0.4558], ["P", "4a", 0.1112, 0.9707, 0.2991], ["Se", "4a", 0.0831, 0.6753, 0.0367], ["Se", "4a", 0.1103, 0.363, 0.9859], ["Se", "4a", 0.1288, 0.9868, 0.0187], ["Se", "4a", 0.1937, 0.4725, 0.2616], ["Se", "4a", 0.2051, 0.8831, 0.745], ["Se", "4a", 0.2364, 0.1962, 0.7867]], "relaxed_in": "r²SCAN", "starting_structure": "a measured one from the Crystallography Open Database"}, "ground_state": {"method": "r²SCAN", "program": "our DFT code", "energy_above_hull_meV_per_atom": 0, "magnetic_order": "none"}, "notes_on_the_results": {"notes": ["Charges from +1 to −1 were calculated, in a supercell of 96 atoms whose images lie 13.2 Å apart. There, at one mean-value k-point, away from Γ, VASP relaxed 14 defect structures with PBEsol, and then, with r²SCAN, the best at each charge that the defect held. A relaxation stops, often at its first step in the second functional, once it is predicted to gain under 4 meV more in the first or 8 meV in the second, and that gain is counted. One that runs out of steps may have up to 50 meV left. The size correction (after Kumagai and Oba) uses a static permittivity taken as 11.4 to 14.2 by axis. In our DFT code's perturbation theory with r²SCAN a polar vibration is too near zero in frequency to fix the permittivity, and that vibration is taken as real and very soft.", "VASP then ran DD-RSH-CAM on two of the defect's structures and on the perfect cell, with the atoms held. Those are the states that were stable in r²SCAN or might become so, and the hybrid hasn't tested any other charge. The valence-band top is the perfect cell's highest level, moved by r²SCAN's step from its k-point to the true top, and the gap of 2.2 eV is DD-RSH-CAM's by our DFT code. DD-RSH-CAM's share of exact exchange falls from 100% at short range to 12% at long range, which is the inverse of the crystal's electronic permittivity, and is half way between at 0.4 Å.", "As the Fermi level rises through the gap, the defect's charge seems to go from +1 to −1. (+1/−1) isn't settled: at a charge of 0, the search for a trapped hole found only one that is spread over many atoms, whose depth this method can't give. Whatever that state's energy, the charges +1 and −1 cross 1.09 eV above the valence-band top and 1.08 eV below the conduction-band bottom, so the acceptor level is at least that deep. The charge of +1 may not be stable at all, since the state at a charge of 0 may lie lower.", "Counting from the valence-band top, the study from r²SCAN's energies, in HSE06's gap of 1.9 eV, has (+1/−1) unsettled at 0.84 eV.", "At a charge of +1, it has 1 Se at 1.49 Å, and one Ag atom has moved 1.2 Å away from it. At a charge of −1, it has 1 Se at 1.47 Å, and 2 Ag atoms have moved 1.2 Å off their sites.", "At a charge of −1 at least one starting structure didn't settle, or rearranged the whole cell, and is left out."], "on_the_method": {"known_error": "This sort of defect wasn't checked systematically, but donors' levels deeper than 0.1 eV were 0.4 eV from measured ones on average, and anion vacancies' 0.2 eV."}}, "run_times": {"this_property": ["Our DFT code, r²SCAN DFPT permittivity and Born charges with their ground state (48 atoms, 24 k-points, further k-points of its own for the field's response): 4.3 min on 16 vCPUs (AMD EPYC).", "Our DFT code, RPA@r²SCAN dielectric matrix at one q-point with its ground state (48 atoms, 2 k-points, 4,633 empty bands, 100 eV screening cutoff): 42 min on 16 vCPUs (AMD EPYC).", "Our DFT code, DD-RSH-CAM single point (48 atoms, 4 k-points): 6.2 min on 32 vCPUs (AMD EPYC).", "Our DFT code, DD-RSH-CAM's screened stand-in single point with band energies (48 atoms, 4 k-points, bands at 3 k-points): 11 min on 32 vCPUs (AMD EPYC).", "Our DFT code, r²SCAN single point (48 atoms, 8 k-points): 75 s on 4 vCPUs (AMD EPYC).", "Our DFT code, HSE06 single point with band energies (48 atoms, 4 k-points, bands at 3 k-points): 8.9 min on 32 vCPUs (Intel Xeon).", "Our DFT code, r²SCAN single point with band energies (48 atoms, 30 k-points, bands at 4 k-points): 68 s on 16 vCPUs (AMD EPYC).", "Our DFT code, r²SCAN DFPT Γ-point phonons, permittivity and Born charges with their ground state (48 atoms, 24 k-points, further k-points of its own for the field's response): 25 min on 16 vCPUs (AMD EPYC).", "pydefect, finite-size charge corrections, 18 runs: 2 to 3 s each on 4 vCPUs, summing to 44 s.", "Its runs, timed or not, include those on the perfect crystal, and the semilocal search for the defect's structures."]}}